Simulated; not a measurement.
{"formula": "LaMgIn", "space_group": "Imma", "property": "Bader charges", "method": {"name": "r²SCAN, with Bader's analysis of the density", "program": "our DFT code", "known_error": "In our tests on over 100 crystals, our DFT code's and VASP's mean charges of an element differed by 0.01 e in the median, and by about 0.3 e at most, in perchlorates, where our DFT code's match a calculation with all the electrons."}, "notes": ["A Bader charge is not an oxidation state: in a salt it's usually smaller, and in an alloy it also counts how the atoms share the space.", "Our own script averages the atoms' charges, and gives any maximum of the density on a bond between two like atoms of a non-metal or metalloid to those atoms.", "Electrons between the atoms, as in an electride, count as an atom's unless the density has a maximum there."], "caution": "Some of these results are doubtful; see the notes after them.", "values": {"mean_charges_e": {"La": 1.07, "Mg": null, "In": -1.85}, "mean_basin_volumes_Å3": {"La": 27.6, "Mg": 12.1, "In": 39.4}, "electrons_outside_the_atoms_per_formula_unit": null}, "structure": {"cell": {"a": 5.962, "b": 6.364, "c": 8.558}, "sites": [["La", "4e", 0, 0.25, 0.6363], ["Mg", "4c", 0.25, 0.25, 0.25], ["In", "4a", 0, 0, 0]], "relaxed_in": "r²SCAN", "starting_structure": "a calculated one from the Open Quantum Materials Database"}, "ground_state": {"method": "r²SCAN", "program": "our DFT code", "energy_above_hull_meV_per_atom": 51, "magnetic_order": "none"}, "notes_on_the_results": {"notes": ["The density has maxima away from the nuclei, whose 0.21 electrons per formula unit belong to no atom.", "Some are so faint that a small change of the density could remove them. Mg has +0.99 e with them and about +0.78 without, so its charge is not settled.", "The basins leave out 3% of the cell, where the density is under 0.001 electrons per bohr³ or belongs to no atom.", "The remaining notes are on the crystal's structure and ground state.", "The crystal lies 51 meV per atom above another structure of this formula, one built by analogy with a form of PrMgIn, in space group P-62m."]}, "run_times": {"this_property": ["Our DFT code, r²SCAN single point with Bader charges (6 atoms, 576 k-points): 21 s on 4 vCPUs (Intel Xeon)."]}}